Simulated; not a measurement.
{"formula": "Sr3LaMn2Ti2O12", "space_group": "R-3m", "property": "magnetocrystalline anisotropy and orbital moments", "method": {"name": "r²SCAN with spin–orbit coupling, in the projected form, by second variation", "program": "dft", "known_error": "On insulators with first-row d³ or high-spin d⁵ ions in our tests, it missed the measured anisotropy by up to 0.35 meV per magnetic atom. On eight of those in the DFT code, second variation missed by up to 0.13 meV, which was half of that crystal's measured value, and gave the wrong sign for one with a tiny anisotropy. r²SCAN has no unique form for spins that can tilt. On 60 random magnets with small cells, in the DFT code but with older PAW data and coarser k-meshes, the spin–orbit part in its multicollinear form, which we trust less, differed from the projected form's by a median of 21%, and had the other sign for 6. In the projected form, second variation came within 10% of self-consistent runs for 56 of the 58 of those that had both."}, "notes": ["These values belong to the calculated collinear order, which may well not be the real one, and another order would have others.", "None of the insulators with first-row d³ or high-spin d⁵ ions that we set against measurement had a measured anisotropy over 0.3 meV per magnetic atom. Where the calculated one was larger, PBE and r²SCAN have differed by as much as a factor of two or three.", "The anisotropy is for 0 K, and includes the dipolar energy. We haven't tested the orbital moments against measurements.", "An element's sites are numbered as they come in the structure.", "The remaining notes are on the crystal's structure and ground state.", "In our tests on oxides, the gap in r²SCAN with a U missed measured ones by 0.5 eV on average, and was about as often too wide as too narrow.", "r²SCAN+U can choose the wrong magnetic order, or give one to a crystal that really has none."], "caution": "The crystal's structure or ground state is in some doubt; see the notes after the results.", "values": {"anisotropy_constant_MJ_per_m3": 0.65, "anisotropy_energy_meV_per_magnetic_atom": 0.48, "easy_axis": "[0.50 1 −0.13]", "direction_is_clear_of_the_known_error": true, "orbital_moments_μB": {"spins along [0.50 1 −0.13]": {"Mn": -0.018, "O1": 0.001}, "spins along a": {"Mn": -0.009, "O1": -0.003}}}, "structure": {"cell": {"a": 5.497, "c": 26.894}, "sites": [["Sr", "3a", 0, 0, 0], ["Sr", "6c", 0, 0, 0.2489], ["La", "3b", 0, 0, 0.5], ["Mn", "6c", 0, 0, 0.1254], ["Ti", "6c", 0, 0, 0.3753], ["O", "9d", 0.5, 0, 0.5], ["O", "9e", 0.5, 0, 0], ["O", "18h", 0.1646, 0.8354, 0.5817]], "relaxed_in": "r²SCAN+U (U = 1.7 eV on Mn and 1.4 eV on Ti)", "starting_structure": "a calculated one from the Alexandria database"}, "ground_state": {"method": "r²SCAN+U", "program": "dft", "energy_above_hull_meV_per_atom": 16, "magnetic_order": "antiferromagnetic"}, "notes_on_the_results": {"notes": ["In the calculated order, spins are opposed in 2/3 of the Mn–Mn pairs at 3.87 Å and in 2/3 at 5.50 Å. The real crystal's pattern can be another.", "Spin–orbit coupling is added to the collinear state by second variation. In r²SCAN the spin moments within atomic spheres are Mn ±2.85, O3 ±0.02 μB. This calculation leaves out the U, so its moments and gap differ from the ground state's. Without spin–orbit coupling, and on a rough k-mesh, the gap is about 1.0 eV.", "The easiest direction is [0.50 1 −0.13]. Spins along a cost 0.48 meV per magnetic atom more, and along [241], the hardest, 0.48. The barrier between the first two is K = 0.65 MJ/m³. The order has less symmetry than the crystal, and this is for the domain whose spins are reversed by the shortest step along [110] and kept by that along a.", "In meV per magnetic atom, the energy along a less that along [0.50 1 −0.13] is made of +0.47 from spin–orbit coupling in second variation and +0.01 from the dipolar fields between the atoms (without a sample's shape). Half the change in each element's spin–orbit energy is Sr +0.00, La +0.00, Mn +0.47, Ti +0.01, O −0.01. That splits what two elements cause together equally between them, and would add up to the first part if second order were exact.", "Orbital moments are means over a site's atoms, projected on orthogonalised (Löwdin) atomic orbitals, in second variation, and positive where parallel to the atom's spin.", "The dipolar part is summed over the spin density of the run without spin–orbit coupling. It leaves out each atom's field on itself, taking an atom to be all the points that lie nearest to it. With touching spheres as the atoms, it would be +0.02 meV per magnetic atom, in place of +0.01.", "In its projected form, r²SCAN sees the spin density only along the direction that is being tested, so a tilt of the spins away from that direction has no exchange field.", "The finest k-mesh has 360 points, with a smearing of 0.05 eV. The directions are compared by their free energies at that smearing. The PAW data and the cutoff, of 594 eV, are the defaults of the DFT code.", "The remaining notes are on the crystal's structure and ground state.", "Another structure of this formula, one from the Materials Project in space group P1, lies 5 meV per atom below the crystal.", "In its magnetic order, a distortion strains the crystal by up to 1.5% and shifts atoms by up to 0.10 Å, which is averaged out in the structure that is given."]}, "run_times": {"this_property": ["r²SCAN single point, 2 runs (40 atoms, spin-polarised): 43 s (30 k-points) and 44 s (45 k-points) on 8 vCPUs (Intel Xeon).", "NumPy and SciPy, dipolar sum over the spin density: 25 s on 8 vCPUs (Intel Xeon).", "r²SCAN single point with force-theorem magnetic anisotropy, continued from the converged state (40 atoms, 45 k-points, 360-point k-mesh for the non-self-consistent bands, spin-polarised): 16 min on 8 vCPUs (Intel Xeon).", "Together these used 2.4 vCPU-hours."]}}